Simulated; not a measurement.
{"formula": "Ni3Sb", "space_group": "Fm-3m", "property": "dilute substitutional solute", "of": {"solute": "Cu"}, "method": {"name": "r²SCAN supercell, relaxed in a fixed cell and corrected for its strain", "program": "dft", "known_error": "In pure non-magnetic metals, plain r²SCAN missed 22 measured heats of solution by 0.13 eV on average and up to 0.5, 32 changes of volume by 0.6 Å³ and up to 3.8, with transition metals' the worst, and 18 bindings with a vacancy by 0.07 eV and up to 0.2, and all three heats at saturation were 0.3 to 0.7 eV too high; no compound was checked."}, "notes": ["One atom of Cu took the place of one of Ni or Sb in a supercell of 64 atoms that repeats every 10.2 Å, and the atoms were relaxed in the fixed cell. Each of three unlike sites was calculated.", "An element's sites are numbered in the order in which the structure lists them.", "The values leave out spin–orbit coupling.", "The remaining notes are on the crystal's structure and ground state.", "A real form can lie above another if it is made at high pressure or temperature. DFT can also misrank two forms, as r²SCAN puts rutile above anatase, and hcp Co above bcc."], "caution": "The crystal's structure or ground state is in some doubt; see the notes after the results.", "values": {"heat_of_solution_from_its_element_eV": null, "heat_of_solution_at_saturation_eV": null, "change_of_volume_Å3_per_solute_atom": null}, "structure": {"cell": {"a": 5.865}, "sites": [["Ni", "4a", 0, 0, 0], ["Ni", "8c", 0.25, 0.25, 0.25], ["Sb", "4b", 0.5, 0.5, 0.5]], "relaxed_in": "r²SCAN", "starting_structure": "a calculated one from the Materials Project"}, "ground_state": {"method": "r²SCAN", "program": "dft", "energy_above_hull_meV_per_atom": 68, "magnetic_order": "none"}, "notes_on_the_results": {"notes": ["With the Cu on Ni1 or Ni2, a check fails. The crystal itself has a lower form, into which the defect lets it relax. With the atom put back, the supercell of 64 atoms relaxes to 17 meV per atom under the crystal, or 1.09 eV in all. There Ni has moved furthest, by 0.29 Å, and to within 0.1 Å the space group is P2_13. With the Cu on Sb, a check fails. Of the 13 atoms over 5.1 Å away, it moves 1 by more than the 0.5 Å that is allowed. The largest such move is Ni's 0.70 Å, so the supercell may be too small for it, or the crystal unstable. The crystal itself has a lower form, into which the defect lets it relax. With the atom put back, the supercell of 64 atoms relaxes to 17 meV per atom under the crystal, or 1.12 eV in all. There Ni has moved furthest, by 0.86 Å, and to within 0.1 Å the space group is R3m. So the numbers below are only as calculated, and none counts as a value.", "Its heat of solution on Ni1 is 0.06 eV, counted from fcc Cu (space group Fm-3m). By these energies the host lies above a mixture of other phases, and so can't grow in equilibrium. The conditions that those would set stand in for its growth, with a chemical potential, counted from the element at 0 K, of 0.00 eV for Ni. The heat would be 0.23 eV on Sb and 0.37 eV on Ni2. None of the compounds of Cu that were calculated would form first in that growth, so the heat at saturation is the same. The higher the heat at saturation, the less dissolves. The host lies 68 meV per atom above its competing phases of other formulas, and is taken as level with them for the chemical potentials, which is a convention: setting them by the host and some of those phases could move a heat by many times that much.", "With the Cu on Ni1, relaxing moves the nearest atoms: 8 Ni by between 0.20 Å inwards and 0.18 Å outwards; 6 Sb by between 0.07 Å inwards and 0.14 Å outwards. The Cu ends 0.14 Å off the site, and as nearest neighbours has 8 Ni at 2.48 to 2.58 Å and 6 Sb at 2.79 to 3.15 Å. By the cell's stress and the host's bulk modulus, each atom of Cu would swell the crystal by 1.4 Å³, or 11% of a mean atom's volume. The solute is set against the supercell relaxed without it, which lies 1.09 eV under the undistorted crystal. The Cu has next to no moment.", "No site between the atoms was calculated. Each cell was relaxed again after the Cu had been pushed 0.3 Å off its place, so that no symmetry could hold it. That lowered the cell's energy by 0.99 eV for the lone Cu on Ni1, 1.21 eV for the lone Cu on Sb and 1.13 eV for the lone Cu on Ni2, and the results above are for those forms. A lower form may still have been missed. Zero-point motion and the entropy of vibrations are left out.", "The remaining notes are on the crystal's structure and ground state.", "Another structure of this formula, one built by analogy with a form of Pt₃Sb, in space group I4/mmm, lies 48 meV per atom below the crystal.", "Another structure of this formula, a measured one (COD 1537947) in space group Pmmn, lies 40 meV per atom below the crystal."]}, "run_times": {"this_property": ["Choice of a supercell: 3 s on 16 vCPUs (AMD EPYC).", "r²SCAN single point, 3 runs (4 atoms, 3,456 k-points): 4 s each on 4 vCPUs (AMD EPYC), summing to 12 s.", "r²SCAN single point, 15 runs (64 atoms): from 15 s (3×3×3 k-mesh, spin-polarised) to 17 min (6×6×6 k-mesh) on 16 vCPUs, summing to 92 min.", "r²SCAN relaxation in a fixed cell, 12 runs (64 atoms, 3×3×3 k-mesh): from 13 s (5 steps) to 9.4 min (8 steps) on 16 vCPUs, summing to 25 min.", "Together these used 31 vCPU-hours.", "Its runs, timed or not, include those on the perfect crystal, but not any shared ones behind its elements' energies and its competing phases."]}}